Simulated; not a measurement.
{"formula": "Ag5BiF8", "space_group": "I-4", "property": "spin–orbit splittings at the band edges", "method": {"name": "r²SCAN with spin–orbit coupling", "program": "dft", "known_error": "In our tests on 11 semiconductors with no atom heavier than tellurium, r²SCAN's split-off energies were typically 5% under the measured ones (in Carrier and Wei, arXiv:cond-mat/0403409), while its gaps are usually too narrow, and its spin splittings have had only one test against measurement (Sakano et al., arXiv:1205.3005)."}, "notes": ["The bands, and so the gap, were made self-consistent with spin–orbit coupling, with no atom moved.", "Coordinates of k are in the reciprocal axes of the conventional cell.", "The remaining notes are on the crystal's structure and ground state.", "r²SCAN puts Cu's and Ag's filled d levels too high, so such a compound's gap is typically 1 to 2 eV too narrow, and can close."], "values": {"r²SCAN_gap_without_the_coupling_eV": 2.1, "r²SCAN_gap_with_the_coupling_eV": 2.06, "valence_top_at": "near k = (0.67, 0.33, 0)", "conduction_bottom_at": "near k = (0, 0, 0.17)", "valence_spin_splitting_meV": 13, "conduction_spin_splitting_meV": 0}, "structure": {"cell": {"a": 7.301, "c": 7.365}, "sites": [["Ag", "2a", 0, 0, 0], ["Ag", "8g", 0.0927, 0.2504, 0.6635], ["Bi", "2c", 0, 0.5, 0.25], ["F", "8g", 0.0478, 0.3214, 0.9834], ["F", "8g", 0.0706, 0.2009, 0.3345]], "relaxed_in": "r²SCAN", "starting_structure": "a guess, made by putting other elements into another crystal's structure, and relaxing or resizing it with learned potentials"}, "ground_state": {"method": "r²SCAN", "program": "dft", "energy_above_hull_meV_per_atom": 1, "magnetic_order": "none"}, "notes_on_the_results": {"notes": ["Without the coupling, neither edge is a threefold level that lies clear of the other bands, so no split-off energy is given.", "Spins at the valence edge: the band's two branches lie 13 meV apart. The edge is a valley away from the k-points at which time reversal makes them meet, so it has no linear coefficient.", "Spins at the conduction edge: the band's two branches lie within 1 meV of each other. The edge lies 0.142 Å⁻¹ from Γ, where time reversal makes them meet, and 4.0 meV lower than the band there. That is more than the splitting, so the edge has been moved by something else, and no linear coefficient describes it."]}, "run_times": {"this_property": ["r²SCAN+SOC single point with band energies (14 atoms, 4×4×4 k-mesh, with a search for the band edges over many further k-points): 27 s on 16 vCPUs (AMD EPYC)."]}}